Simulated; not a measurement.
{"formula": "Pr2O3", "space_group": "P-3m1", "property": "Seebeck coefficient against doping and temperature", "of": {"carriers": "electrons"}, "method": {"name": "Boltzmann equation at a constant relaxation time, on r²SCAN's bands with spin–orbit coupling", "program": "VASP 6.6.1 and BoltzTraP2 26.3.1", "known_error": "In our only tests with gaps over 1 eV in r²SCAN, on three oxides and TiCoSb, whose gaps reach 2.2 eV, it fell short of all 14 measured coefficients, typically by a third."}, "notes": ["The bands are VASP's, with its own PAW files, since our DFT code can't give spin–orbit coupling with the PAW files that we made to hold 4f in the core. So their gap without the coupling can differ from the ground state's.", "BoltzTraP2 interpolated the bands from 193 k-points that symmetry leaves distinct, and misses further points near the edges by about 1 meV.", "Each mass is that of one parabolic band with as many electrons and the same conductivity or Seebeck coefficient.", "The values without an axis are for grains of all orientations side by side.", "While one sign of carrier conducts, the coefficient depends on how the relaxation time changes with energy, and not on its length. The second set of values has scattering in proportion to the density of states, which in doped crystals missed measurements by more, nearly always falling short, and sometimes had the wrong sign.", "Doping only moves the Fermi level in the static crystal's bands, which is crude at 10²¹ per cm³. Phonon drag and polarons are left out, and whether the crystal can be so doped or so heated isn't calculated.", "The remaining notes are on the crystal's structure and ground state.", "Pr is calculated as trivalent, with its 4f electrons held in the core, so their moment and levels are left out. Its PAW file is pslibrary's, regenerated with an added f projector that was set by agreement with VASP.", "Pr's filled 4f level can really lie above the anions' bands, and narrow the gap greatly.", "The gap in r²SCAN is usually too narrow, unless a real 4f level lies inside it."], "caution": "Some of these results are doubtful; see the notes after them.", "values": {"net_doping_per_cm3": [1e+18, 1e+19, 1e+20, 1e+21], "seebeck_coefficient_microvolt_per_K": {"300 K": [-523, -327, -147, -47], "600 K": [-621, -423, -233, -100], "900 K": [-692, -494, -301, -146]}, "seebeck_coefficient_with_scattering_by_density_of_states_microvolt_per_K": {"300 K": [-468, -274, -103, 7], "600 K": [-556, -359, -169, -18], "900 K": [-611, -413, -219, -56]}, "seebeck_coefficient_by_axis_microvolt_per_K": {"a": {"300 K": [-520, -324, -144, -32], "600 K": [-609, -412, -220, -70], "900 K": [-666, -468, -273, -107]}, "c": {"300 K": [-529, -333, -155, -70], "600 K": [-646, -449, -261, -141], "900 K": [-736, -538, -346, -189]}}, "conductivity_over_relaxation_time_1e18_per_ohm_m_s": {"300 K": [0.034, 0.34, 3.2, 24], "600 K": [0.03, 0.3, 2.9, 22], "900 K": [0.026, 0.26, 2.5, 21]}, "conductivity_over_relaxation_time_by_axis_1e18_per_ohm_m_s": {"a": {"300 K": [0.036, 0.36, 3.4, 22], "600 K": [0.031, 0.31, 2.9, 19], "900 K": [0.024, 0.24, 2.3, 16]}, "c": {"300 K": [0.029, 0.29, 2.9, 28], "600 K": [0.029, 0.29, 2.9, 29], "900 K": [0.029, 0.29, 2.9, 30]}}, "fermi_level_above_the_conduction_band_bottom_eV": {"300 K": [-0.09, -0.03, 0.05, 0.24], "600 K": [-0.24, -0.12, 0.01, 0.21], "900 K": [-0.43, -0.25, -0.06, 0.18]}, "conductivity_mass_in_electron_masses": {"300 K": [0.83, 0.84, 0.87, 1.2], "600 K": [0.94, 0.94, 0.97, 1.3], "900 K": [1.1, 1.1, 1.1, 1.4]}, "seebeck_mass_in_electron_masses": {"300 K": [1.3, 1.3, 1.3, 1.6], "600 K": [1.3, 1.3, 1.4, 1.8], "900 K": [1.6, 1.6, 1.6, 2.0]}, "highest_power_factor_over_relaxation_time_1e10_W_per_m_K2_s": {"300 K": 7.0, "600 K": 23, "900 K": 44}, "doping_at_that_power_factor_per_cm3": {"300 K": 1e+20, "600 K": 1e+21, "900 K": 1e+21}, "seebeck_coefficient_at_that_power_factor_microvolt_per_K": {"300 K": -137, "600 K": -100, "900 K": -146}, "gap_of_these_bands_eV": 4.17}, "structure": {"cell": {"a": 3.895, "c": 6.086}, "sites": [["Pr", "2d", "1/3", "2/3", 0.2476], ["O", "1a", 0, 0, 0], ["O", "2d", "1/3", "2/3", 0.6453]], "relaxed_in": "r²SCAN", "starting_structure": "a calculated one from the Materials Project"}, "ground_state": {"method": "r²SCAN", "program": "our DFT code", "energy_above_hull_meV_per_atom": 0, "magnetic_order_without_4f_moments": "none"}, "notes_on_the_results": {"notes": ["The bands have a gap of 4.17 eV, against a gap of 4.18 eV without spin–orbit coupling. The 4f electrons of Pr are held in the core. That leaves out their moments, which would scatter the carriers, and their levels, which may lie in the gap and trap them.", "Within 0.3 eV of their bottom, the conduction bands have minima at K (2 valleys). Valleys with a barrier of under 15 meV between them count as one.", "The highest power factor is sought among the dopings of 10¹⁷ to 10²¹ per cm³ that give the coefficient the carriers' own sign, and leave the Fermi level within 0.5 eV of the gap. At 600 and 900 K it is still rising at one of those limits."]}, "run_times": {"this_property": ["VASP, r²SCAN single point, 2 runs (5 atoms): 22 s (75 k-points, light settings) and 54 s (288 k-points) on 4 vCPUs (AMD EPYC).", "VASP, r²SCAN single point with band energies (5 atoms, 144 k-points, bands at 108 k-points): 83 s on 4 vCPUs (AMD EPYC).", "VASP, r²SCAN+SOC single point with band energies, 2 runs (5 atoms, 144 k-points): 3.0 min (bands at 69 k-points) and 3.8 min (bands at 164 k-points) on 16 vCPUs (AMD EPYC).", "BoltzTraP2, band interpolation and Boltzmann transport (5 atoms, 8 bands, 193 irreducible k-points): 5 s on 4 vCPUs (Intel Xeon).", "BoltzTraP2, band interpolation and search for valleys (5 atoms, 8 bands, 193 irreducible k-points): 2 s on 4 vCPUs (Intel Xeon).", "Together these used 2.0 vCPU-hours."]}}